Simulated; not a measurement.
{"material": "amorphous Si₅₆Al₃₀P₁₄ oxide", "nominal_atomic_percent": {"Al": 10.27, "O": 65.75, "P": 4.79, "Si": 19.18}, "how_its_cells_were_made": "The learned potential PET-MAD-S 1.6 cooled 6 melts of about 100 atoms (starting temperature 3900 to 4400 K) at 86 to 97 K/ps, with its pressure corrected to DFT's, to 45% of their starting temperature, and then to 300 K in a few ps. VASP, in r²SCAN+rVV10 without spin, then relaxed each glass's atoms and volume at 0 K. Springs kept the hot anions from pairing. So fast a quench leaves more disorder than a real glass has, and the composition may really crystallise or unmix.", "cell": "Number 3 of 6. One cell's values scatter about the glass's.", "atoms_in_the_cell": {"Al": 11, "O": 67, "P": 5, "Si": 19}, "structure": {"method": "A learned potential's quench, last relaxed in r²SCAN+rVV10 by our DFT code.", "cubic_cell_side_angstrom": 11.279, "positions_angstrom": {"Al": [[7.55, 11.11, 5.36], [1.1, 3.15, 2.82], [9.02, 10.9, 3.01], [8.58, 6.54, 5.57], [10.88, 7.25, 1.38], [4.43, 7.72, 1.85], [5.63, 7.82, 9.96], [8.64, 2.91, 10.23], [5.62, 5.57, 3.95], [11.21, 8.09, 9.63], [4.13, 10.47, 10.89]], "O": [[4.98, 5.03, 10.82], [2.79, 7.08, 6.87], [2.88, 6.83, 1.48], [7.2, 5.25, 0.86], [8.99, 4.37, 2.22], [2.55, 7.89, 4.32], [5.5, 7.34, 0.42], [5.4, 8.36, 3.26], [10.25, 2.73, 6.39], [10.93, 11.22, 0.45], [9.83, 1.01, 2.4], [3.16, 9.94, 9.53], [5.97, 0.4, 5.69], [3.64, 1.45, 5.31], [4.23, 7.57, 9.06], [2.96, 5.4, 8.93], [4.84, 8.21, 5.66], [4.83, 1.86, 7.65], [10.93, 8.55, 0.13], [7.9, 9.18, 8.52], [5.91, 9.57, 10.29], [4.05, 9.33, 1.18], [9.52, 1.88, 0.07], [7.12, 7.02, 9.62], [1.37, 10.35, 7.46], [0.38, 2.29, 1.36], [7.35, 0.14, 3.33], [9.27, 10.5, 4.69], [5.08, 1.63, 3.06], [9.02, 2.5, 8.63], [2.5, 2.22, 3.12], [6.99, 9.34, 5.07], [6.92, 2.69, 10.57], [9.53, 7.87, 5.02], [8.41, 0.75, 6.6], [6.28, 0.52, 0.87], [6.8, 6.88, 4.65], [0.4, 9.42, 4.63], [2.98, 0.11, 0.66], [9.19, 4.48, 10.94], [4.85, 0.85, 10.11], [6.75, 4.33, 3.86], [2.55, 4.66, 0.17], [10.71, 0.63, 7.86], [0.66, 6.14, 0.55], [0.01, 3.47, 4.1], [3.43, 11.0, 3.32], [10.37, 9.6, 6.86], [7.31, 2.47, 2.11], [3.71, 3.11, 9.76], [5.12, 5.87, 2.26], [9.55, 9.59, 2.03], [8.62, 9.83, 10.95], [7.34, 0.32, 9.66], [0.26, 7.42, 2.94], [4.18, 5.86, 4.86], [1.68, 4.79, 2.42], [9.38, 5.05, 5.25], [9.76, 7.33, 9.13], [8.04, 6.86, 7.16], [8.78, 2.73, 4.28], [3.91, 10.75, 7.08], [10.99, 9.83, 9.22], [1.47, 7.56, 9.1], [9.29, 6.55, 1.13], [1.68, 9.48, 2.32], [2.58, 1.02, 8.71]], "P": [[6.03, 8.28, 4.66], [11.15, 10.46, 7.86], [1.95, 5.65, 1.21], [8.73, 5.17, 0.92], [10.51, 1.35, 1.07]], "Si": [[1.24, 8.52, 3.57], [9.46, 1.69, 7.34], [6.4, 1.2, 10.65], [7.46, 10.01, 9.83], [2.84, 6.98, 8.51], [9.99, 9.85, 0.5], [3.55, 4.61, 10.17], [5.71, 5.76, 0.74], [2.95, 10.39, 1.9], [10.0, 3.57, 5.03], [2.77, 10.75, 8.23], [3.97, 1.77, 9.0], [6.44, 1.15, 2.38], [7.92, 3.49, 3.18], [3.51, 7.19, 5.44], [4.64, 0.79, 6.41], [8.26, 7.52, 8.58], [3.62, 1.3, 3.71], [10.2, 9.27, 5.25]]}}, "density": {"method": "The volume that VASP's r²SCAN+rVV10 gave after the learned potential's quench.", "known_error": "It was 4% from the measured density (root mean square) in 45 oxide glasses and dense films.", "g_per_cm3": 2.38}, "thermal_conductivity": {"method": "Calculated by the harmonic theory of Allen and Feldman, in r²SCAN+rVV10 without spin, by our plane-wave PAW DFT code. That relaxed the cell's atoms again at its volume, to 0.003 eV/Å, and found its force constants by perturbation theory, at 500 eV and Γ. They were interpolated to 4×4×4 wavevectors, with the long-ranged forces of the Born charges. A mode's diffusivity sums its couplings to the others by the heat flux, and we gave that sum's delta function a Gaussian's standard deviation of 1.5 meV, which is four spacings of the lower half of the modes. The modes have Bose–Einstein statistics, and the structure is frozen at every temperature. Anharmonicity, the long free paths of sound waves, any electrons' heat and a film's interfaces are left out.", "known_error": "It usually reads low, and it failed its check on films. For about 55 bulk oxide glasses at room temperature, it gave a median 0.8 of the measured value, and 0.65 to 1.1 for eight in ten. About a quarter of those were measured as diffusivities, which we multiplied by our own heat capacities. For 19 oxide and nitride films the median was 0.8 too, but that range was 0.5 to 1.6, and it predicted the changes between one laboratory's films no better than assuming none. In–Zn and In–Ga–Zn oxides read 0.45 to 0.75, and no oxide of Hf or Zr could be checked. Other temperatures are nearly unchecked, and the cold values can be much lower still, as Si₃N₄'s was at 100 K.", "at_300_k_w_per_m_k": 0.931, "along_x_y_and_z_at_300_k_w_per_m_k": [0.989, 0.826, 0.976], "by_temperature_w_per_m_k": {"100 K": 0.467, "150 K": 0.648, "200 K": 0.773, "250 K": 0.863, "300 K": 0.931, "400 K": 1.02, "500 K": 1.08, "600 K": 1.12}}, "dielectric_response": {"method": "Perturbation theory in r²SCAN+rVV10 by our DFT code, on a shifted 2×2×2 mesh, with the ions' part from the harmonic modes at Γ. One soft mode can dominate that part in a cell.", "known_error": "These weren't themselves checked against measurements. In 356 oxide cells both constants were a median 2% above those of a method in VASP, whose static constant erred by about 25% against measured oxides. That one was 1.6 to 1.8 times too high for five of nine films with much La or Zr, and only 0.4 to 0.6 of the four highest measured constants, those of Nb₂O₅, SrTa₂O₆, LaLuO₃ and a bismuth borate.", "electronic_dielectric_constant": 2.25, "static_dielectric_constant": 4.43, "mean_born_charges_e": {"Al": 2.79, "O": -1.62, "P": 3.5, "Si": 3.18}}, "run_times": ["r²SCAN+rVV10 relaxation, perturbation theory with a field and Allen–Feldman sums in our DFT code (102 atoms): 404 s on 16 vCPUs (AMD EPYC)."]}